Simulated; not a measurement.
{"formula": "PtOF2", "space_group": "Pca2_1", "property": "point defect", "of": {"defect": "interstitial O"}, "method": {"name": "DD-RSH-CAM supercell at one k-point, with the atoms held where r²SCAN+rVV10 left them after a search in PBEsol, and corrected for its size", "program": "VASP 6.6.1, with our DFT code for the band gap and the permittivities, and pydefect 0.10.1 for the correction"}, "notes": ["Charges from +2 to −2 were calculated, in a supercell of 64 atoms whose images lie 9.8 Å apart. There, at one mean-value k-point, away from Γ, VASP relaxed 21 defect structures with PBEsol, and then, with r²SCAN+rVV10, the best at each charge that the defect held. A relaxation stops, often at its first step in the second functional, once it is predicted to gain under 4 meV more in the first or 8 meV in the second, and that gain is counted. One that runs out of steps may have up to 50 meV left. The size correction (after Kumagai and Oba) uses a static permittivity of 4.4 to 8.6 by axis.", "Each charge's spin was chosen at a k-point that splits degenerate levels, and in PBEsol unless another came close there, so a higher one may be the true one. Only its likeliest places were calculated, so a lower one may have been missed. Only the nearest neighbours are listed, so longer bonds may be left out.", "The remaining notes are on the crystal's structure and ground state.", "With spin–orbit coupling a gap in r²SCAN+rVV10 is usually too narrow, so it needn't be nearer the real one than the gap without."], "caution": "Some of these results are doubtful; see the notes after them.", "values": {"host_band_gap_eV": 3.61, "stable_charges": [1, 0], "transition_levels": [{"charges": "+1/0", "above_valence_band_eV": 1.34, "below_conduction_band_eV": 2.27}]}, "structure": {"cell": {"a": 4.895, "b": 7.478, "c": 4.938}, "sites": [["Pt", "4a", 0.007, 0.1625, 0], ["O", "4a", 0.1461, 0.0721, 0.3508], ["F", "4a", 0.1541, 0.3816, 0.1218], ["F", "4a", 0.1644, 0.7339, 0.1675]], "relaxed_in": "r²SCAN+rVV10", "starting_structure": "a calculated one from the Open Quantum Materials Database"}, "ground_state": {"method": "r²SCAN+rVV10", "program": "our DFT code", "energy_above_hull_meV_per_atom": 40, "magnetic_order": "none"}, "notes_on_the_results": {"notes": ["VASP then ran DD-RSH-CAM on three of the defect's structures and on the perfect cell, with the atoms held. Those are the states that were stable in r²SCAN or might become so, and the hybrid hasn't tested any other charge. The valence-band top is the perfect cell's highest level, moved by r²SCAN's step from its k-point to the true top, and the gap of 3.6 eV is DD-RSH-CAM's by our DFT code. These values leave out spin–orbit coupling, which narrows the ground state's gap by 0.18 eV. DD-RSH-CAM's share of exact exchange falls from 100% at short range to 18% at long range, which is the inverse of the crystal's electronic permittivity, and is half way between at 0.3 Å. Where a band edge is made of d levels whose shell isn't full, DD-RSH-CAM's gap can be far too wide: by 1 to 3 eV in the monoxides from MnO to NiO (Liu et al., 2020, J. Phys.: Condens. Matter 32, 015502). In our tests it is 0.7 eV too wide in TiO₂, whose shell is empty, and in LiCoO₂, whose cobalt has no moment, it is 6.5 eV where HSE06 gives 4.2.", "As the Fermi level rises through the gap, the defect's charge goes from +1 to 0. (+1/0) lies 1.34 eV above the valence-band top and 2.27 eV below the conduction-band bottom. No negative state was found to be stable in the gap.", "Counting from the valence-band top, the study from r²SCAN+rVV10's energies, in HSE06's gap of 2.4 eV, has no level in the gap.", "At a charge of 0, it has 1 F at 1.41 Å, and one F atom has moved 1.3 Å away from it. At a charge of +1, with one unpaired electron and 83% of the atoms' spin on one O, it has 1 F at 1.40 Å, and one F atom has moved 1.3 Å away from it.", "At a charge of +1, DD-RSH-CAM leaves a force of 3.9 eV/Å, net of any in the perfect cell, on an atom, so that state might gain up to some tenths of an eV by relaxing.", "The remaining notes are on the crystal's structure and ground state.", "In our tests on compounds of Rh, Ir, Pd, Pt or Au with oxygen or a halogen, so narrow a gap in r²SCAN+rVV10 was typically 45 to 65% narrower than HSE06's, which may itself be too wide."], "on_the_method": {"known_error": "This sort of defect wasn't checked systematically, but donors' levels deeper than 0.1 eV were 0.4 eV from measured ones on average, and anion vacancies' 0.2 eV."}}, "run_times": {"this_property": ["Our DFT code, r²SCAN DFPT permittivity and Born charges with their ground state (16 atoms, 150 k-points, further k-points of its own for the field's response): 37 s on 16 vCPUs (Intel Xeon).", "Our DFT code, RPA@r²SCAN dielectric matrix at one q-point with its ground state (16 atoms, 4 k-points, 754 empty bands, 150 eV screening cutoff): 31 s on 16 vCPUs (Intel Xeon).", "Our DFT code, DD-RSH-CAM single point (16 atoms, 96 k-points): 3.7 min on 16 vCPUs (Intel Xeon).", "Our DFT code, r²SCAN single point, 2 runs (16 atoms): 10 s (75 k-points) and 19 s (216 k-points) on 4 vCPUs (AMD EPYC).", "Our DFT code, r²SCAN single point with band energies (16 atoms, 75 k-points, bands at 95 k-points): 14 s on 16 vCPUs (AMD EPYC).", "Our DFT code, r²SCAN single point with band energies (16 atoms, 75 k-points, bands at 28 k-points): 15 s on 4 vCPUs (AMD EPYC).", "Our DFT code, HSE06 single point with band energies (16 atoms, 96 k-points, bands at 1 k-point): 93 s on 16 vCPUs (AMD EPYC).", "Our DFT code, r²SCAN single point with band energies (16 atoms, 96 k-points, bands at 4 k-points): 16 s on 4 vCPUs (AMD EPYC).", "Our DFT code, r²SCAN DFPT Γ-point phonons, permittivity and Born charges with their ground state (16 atoms, 150 k-points, further k-points of its own for the field's response): 90 s on 16 vCPUs (AMD EPYC).", "pydefect, finite-size charge corrections, 17 runs: 2 to 4 s each on 4 vCPUs, summing to 40 s.", "Its runs, timed or not, include those on the perfect crystal, and the semilocal search for the defect's structures."]}}